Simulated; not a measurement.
{"formula": "LiAcMgSe3", "space_group": "P2_1/m", "property": "relaxed structure and formation energy", "method": {"name": "r²SCAN", "program": "dft", "known_error": "On compounds other than oxides and halides in our tests, it missed measured formation enthalpies by 0.06 eV per atom and volumes by 1.6% on average."}, "notes": ["A learned potential took the relaxation's first steps, and DFT finished it. No distortion of lower symmetry was looked for, except any that an order of spins or orbitals brings, so the crystal may be unstable against one.", "The values with spin–orbit coupling rest on a further run, with no atom moved. All the others leave it out.", "The hull is built from a list of measured and predicted phases of these elements, in the same method. Most of those were relaxed by a learned potential and then loosely by DFT, which in a few left the potential's cell as it was.", "A label such as Se1 counts that element's sites, in the structure's order.", "The formation energy is relative to bcc Li, hcp Mg, fcc Ac and trigonal Se.", "Our list of phases has no other structure of this formula, so none was compared.", "Actinium has no stable isotope, so this crystal is radioactive.", "The gap in r²SCAN is typically 20 to 30% too narrow, by our tests."], "values": {"formation_energy_eV_per_atom": -1.792, "energy_above_hull_meV_per_atom": 47, "cohesive_energy_eV_per_atom": 4.19, "band_gap_eV": 2.1, "gap_is_direct": false, "least_direct_gap_eV": 2.11, "density_g_per_cm3": 5.59, "volume_Å3_per_atom": 24.51, "magnetic_order": "none", "formation_energy_with_spin_orbit_eV_per_atom": -1.789, "band_gap_with_spin_orbit_eV": 2.03, "least_direct_gap_with_spin_orbit_eV": 2.05, "dimensions_of_bonding": 3, "is_polar": false, "nearest_neighbours_Å": {"Li–Se": 2.45, "Mg–Se": 2.68, "Ac–Se": 3.1}, "neighbours": {"Li": "4 Se (1 at 2.45, 2 at 2.51 and 1 at 2.59 Å), 2 Li at 2.91 Å, 2 Mg at 3.28 Å and 1 Ac at 3.52 Å [LiSe₄ tetrahedron, angles 98 to 113°]", "Mg": "6 Se at 2.68 to 2.85 Å [MgSe₆ octahedron, angles 84 to 97°]", "Ac": "7 Se at 3.10 to 3.23 Å and 1 Li at 3.52 Å", "Se1": "1 Li at 2.45 Å, 2 Mg at 2.85 Å and 3 Ac (2 at 3.20 and 1 at 3.23 Å)", "Se2": "3 Mg (1 at 2.68 and 2 at 2.77 Å) and 2 Ac at 3.10 Å", "Se3": "3 Li (2 at 2.51 and 1 at 2.59 Å), 1 Mg at 2.84 Å and 2 Ac at 3.22 Å"}, "shortest_distances_of_other_pairs_Å": {"Mg–Mg": 3.9}, "lowest_mixture_of_other_formulas": [{"formula": "Ac2Se3", "space_group": "Pnma", "share_of_atoms": 0.417, "formation_energy_eV_per_atom": -2.378, "structure_is_by_analogy": true}, {"formula": "MgSe", "space_group": "P6_3mc", "share_of_atoms": 0.333, "formation_energy_eV_per_atom": -1.473, "structure_is_from": "the Materials Project"}, {"formula": "Li2Se", "space_group": "Fm-3m", "share_of_atoms": 0.25, "formation_energy_eV_per_atom": -1.429, "structure_is_from": "the Materials Project"}], "energy_above_that_mixture_meV_per_atom": 47}, "structure": {"cell": {"a": 8.161, "b": 4.162, "c": 8.996, "beta": 105.68}, "sites": [["Li", "2e", 0.0984, 0.25, 0.0972], ["Mg", "2e", 0.6676, 0.25, 0.6515], ["Ac", "2e", 0.2043, 0.25, 0.7429], ["Se", "2e", 0.1014, 0.25, 0.3703], ["Se", "2e", 0.5546, 0.25, 0.3432], ["Se", "2e", 0.7715, 0.25, 0.9789]], "relaxed_in": "r²SCAN", "before_relaxation": {"source": "a calculated one from the Alexandria database", "space_group": "P2_1/m", "cell": {"a": 8.189, "b": 4.175, "c": 9.023, "beta": 105.59}, "sites": [["Li", "2e", 0.0976, 0.25, 0.0966], ["Mg", "2e", 0.6685, 0.25, 0.6518], ["Ac", "2e", 0.2034, 0.25, 0.7427], ["Se", "2e", 0.1005, 0.25, 0.3712], ["Se", "2e", 0.5552, 0.25, 0.3428], ["Se", "2e", 0.7706, 0.25, 0.9804]]}}, "notes_on_the_results": {"notes": ["Through its 4 Se, Li shares edges with 2 Li, 2 Mg and 3 Ac, and corners with 2 Li (Li–Se–Li 112°), 1 Mg and 3 Ac. Through its 6 Se, Mg shares edges with 2 Li, 4 Mg and 4 Ac, and corners with 1 Li and 6 Ac. Through its 7 Se, Ac shares faces with 2 Ac, edges with 3 Li, 4 Mg and 2 Ac, and corners with 3 Li and 6 Mg.", "The MgSe in the mixture lies 11 meV per atom below a measured form, which is in space group Fm-3m (COD 9008673).", "No moments survive from a start with parallel spins.", "The band gap is indirect, from Γ to a point near k = (0.02, 0, 0.22). At their nearest, the two edges' k-points lie 0.16 Å⁻¹ apart. The least direct gap lies at Γ. Here k is in the reciprocal axes of the conventional cell."]}, "run_times": {"relaxation_and_ground_state": ["The learned potential PET-MAD, first guess at the structure, which DFT may not use (12 atoms): 17 s on 4 vCPUs (AMD EPYC).", "r²SCAN single point, 3 runs (12 atoms): from 17 s (24 k-points) to 58 s (36 k-points, spin-polarised) on 4 vCPUs (Intel Xeon), summing to 2.2 min.", "r²SCAN relaxation (12 atoms, 36 k-points, 8 steps): 2.7 min on 4 vCPUs (Intel Xeon).", "r²SCAN single point with band energies (12 atoms, 36 k-points, bands at 92 k-points): 26 s on 16 vCPUs (Intel Xeon).", "r²SCAN single point with band energies, 3 runs (12 atoms, 36 k-points): from 26 s (bands at 11 k-points) to 29 s (bands at 21 k-points) on 4 vCPUs (Intel Xeon), summing to 83 s.", "r²SCAN+SOC single point with band energies (12 atoms, 24 k-points, bands at 13 k-points): 63 s on 16 vCPUs (Intel Xeon).", "Together these used 50 vCPU-minutes."]}}